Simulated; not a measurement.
{"molecule": "ZrF2(NMe2)2", "what": "How bis(dimethylamido)difluorozirconium ionises, takes up an electron and breaks into ions, in the gas", "formula": "C4H12F2N2Zr", "ligands": {"NMe2": "dimethylamido"}, "about": "Each species is calculated as one molecule in vacuum, in its lowest form found. Molecules are chosen to fill series, and some have never been made.", "series": ["The ions of MF2(NMe2)2, in the gas", "The ions of Zr(NMe2)2X2, in the gas", "The ions of ZrF2X2, in the gas", "The ions of ZrFₙ(NMe2)2, in the gas", "The ions of ZrF₄₋ₙ(NMe2)ₙ, in the gas", "The ions of ZrF2(NMe2)ₙ, in the gas", "Ions by the loss of F from MF2(NMe2)2, in the gas", "Ions by the loss of X from Zr(NMe2)2X2, in the gas", "Ions by the loss of F from ZrF2X2, in the gas", "Ions by the loss of F from ZrF₄₋ₙ(NMe2)ₙ, in the gas", "Ions by the loss of F from ZrF2(NMe2)ₙ, in the gas", "Ions by the loss of NMe2 from MF2(NMe2)2, in the gas", "Ions by the loss of NMe2 from Zr(NMe2)2X2, in the gas", "Ions by the loss of X from ZrF2X2, in the gas", "Ions by the loss of NMe2 from ZrFₙ(NMe2)2, in the gas", "Ions by the loss of NMe2 from ZrF₄₋ₙ(NMe2)ₙ, in the gas"], "method": {"program": "PySCF 2.15.1, with density fitting. Our own code converges most of its orbitals, by direct minimisation, moves the atoms, and does some of its sums in a faster order.", "structures": "Relaxed in ωB97X-D3(BJ) and def2-TZVP (def2-SVP on C and H past 12 atoms), with core potentials beyond Kr, and with diffuse s and p functions for an anion. Differences of its forces gave the harmonic vibrations. Hirshfeld's charges and spins rest on spherical, spin-restricted Hartree–Fock atoms in their ground configurations, with fractional fillings.", "search": "A neutral's shapes, conformers and spins were searched with the learned potential OrbMol-v2, and then with DFT. Each ion was relaxed in its likely spins, first in def2-SVP, from the neutral's structure, from forms that the potential proposed and, with up to 8 atoms, from stretched and bent ones. NMe2⁺ also started with a hydrogen moved on to the radical's N, O or S. An ion is given in the lowest form that any start reached, even if its bonds changed. Other isomers weren't searched for, and may lie lower.", "energies": "Differences of single points on those structures, with all electrons and scalar relativity (X2C), in x2c-TZVPPall with diffuse s, p and d functions (on H, x2c-TZVPall with a diffuse s). Each electronic state is the lowest found in ωB97X-D3(BJ), and the other methods start from it. Open shells are unrestricted, and so is a singlet where that was found to lower it. The main method is ωB97M-V, whose VV10 term is added after convergence, and B2GP-PLYP is a double hybrid. Each species has the spin that is lowest in ωB97M-V, unless all three other functionals put another lower. PBE0, and r²SCAN more so, tend to spread a hole or an extra electron too widely, which makes such ions too stable. An anion counts only if it holds its electron, in ωB97M-V and at its own structure, since the energy of one that doesn't depends on the basis.", "shared_terms": "Every method's value includes the same spin–orbit shift, from two-component X2C with Boettger's screening, in a split-valence basis, with 30% exact and 70% non-collinear Slater exchange, whose spin part is scaled where a transition metal's spin would otherwise change. In tests that scaling itself lowered a state by up to 0.14 eV (2% of an ionisation energy), and which states had it isn't recorded. The shift can also miss much of a degenerate level's lowering, which matters most in small radicals of heavy metals. Adiabatic values and thresholds are for 0 K, with the same unscaled zero-point energies. Vertical ones have none. An affinity is positive where the anion lies below the neutral.", "neutrals_whose_search_was_refined_in_PBE0-D3(BJ)_in_dft": ["ZrF(NMe2)2", "NMe2"]}, "checks_against_measurements": ["On 24 measured vertical ionisation energies of transition metals' compounds (d⁰ and d¹⁰ halides and oxides, metallocenes and two carbonyls), ωB97M-V is off by a mean of 0.22 eV (2.3%), which passes the limit of 5% that was set beforehand, as do its trends. It had no case like this one, so this counts as unchecked.", "On 23 measured adiabatic ionisation energies of transition metals' compounds (small oxides, carbonyls, Cp compounds and three monofluorides), ωB97M-V is off by a mean of 0.22 eV (2.9%), which passes the limit of 5% that was set beforehand, as do its trends. It had no case like this one, so this counts as unchecked.", "On 36 measured adiabatic electron affinities of transition metals' compounds (mostly oxides and carbonyls, with only two halides), ωB97M-V is off by a mean of 0.20 eV (9.8%), which passes the limit of 12% that was set beforehand, as do its trends. It had no case like this one, so this counts as unchecked.", "On 14 measured vertical detachment energies (two thirds of them of metal halides' closed-shell anions), ωB97M-V is off by a mean of 0.13 eV (2.7%), but that is too few to judge. It gave no value for 1 more. Its mean signed error is -2.0%, and its largest is 0.22 eV. Its differences between related molecules are 17% off, and 5 of the 5 that are clearly not zero have the right sign. The other methods' mean errors are PBE0-D3(BJ) 11.1% on 14, r²SCAN-D4 15.0% on 14, B2GP-PLYP-D3(BJ) 5.4% on 14, CCSD(T) 1.2% on 14.", "On 16 measured thresholds of dissociative ionisation (of halomethanes, three hydrides and three carbonyls), ωB97M-V is off by a mean of 0.25 eV (2.1%), which passes the limit of 3% that was set beforehand, as do its trends. It had no case like this one, so this counts as unchecked.", "Vertical affinities and the other thresholds have no check of their own."], "check_of_the_search": "120 of these molecules, of up to 25 atoms, were drawn at random and calculated again from other starts, with twice the search. Of 63 main-group ones, 59 kept their ionisation energies and adiabatic affinity within 0.05 eV (about 0.5% of an ionisation energy), and in 1 a value changed by over 0.2 eV or only one search found the ion. Of 57 with a transition metal, 54 kept their ionisation energies and adiabatic affinity within 0.05 eV (about 0.5% of an ionisation energy), and in none a value changed by over 0.2 eV or only one search found the ion.", "check_in_a_second_code": "Psi4 1.11 repeated ωB97M-V's single points for 56 small molecules drawn at random, from its own first guess and with no search for the electronic state. Of 99 adiabatic ionisation energies and affinities, 88 agree within 0.02 eV (about 0.2% of an ionisation energy, or 1% of an affinity), and 9 differ by over 0.1 eV. In 8 of those Psi4's total energies are the higher, as they would be if it stopped in a higher state. The median difference is 0.3 meV. ", "ionisation": {"vertical_ionisation_energy": {"eV": {"ωB97M-V": 8.39, "PBE0-D3(BJ)": 8.22, "r²SCAN-D4": 7.98, "B2GP-PLYP-D3(BJ)": 8.39}, "agreement": "They agree on its sign, and span 0.41 eV (5% of ωB97M-V's).", "of_which_eV": {"spin–orbit": 0.0}}, "adiabatic_ionisation_energy": {"eV": {"ωB97M-V": 7.65, "PBE0-D3(BJ)": 7.44, "r²SCAN-D4": 7.3, "B2GP-PLYP-D3(BJ)": 7.63}, "agreement": "They agree on its sign, and span 0.35 eV (5% of ωB97M-V's).", "of_which_eV": {"zero-point": -0.03, "spin–orbit": 0.0}}, "the_ion's_relaxation_from_the_neutral's_structure_in_ωB97M-V_eV": -0.71, "the_orbital_that_is_emptied_in_ωB97M-V": {"percent_on": {"N 2p": 67, "H 1s": 17, "Zr 4d": 8}, "rms_radius_Å": 1.5, "without_that_electron_it_is_a": "doublet"}}, "attachment": {"adiabatic_electron_affinity": {"eV": {"ωB97M-V": -0.02, "PBE0-D3(BJ)": -0.08, "r²SCAN-D4": 0.0, "B2GP-PLYP-D3(BJ)": -0.09}, "agreement": "They leave its sign open, as one is within 0.05 eV of zero, and span 0.09 eV.", "of_which_eV": {"zero-point": 0.06, "spin–orbit": 0.0}}, "anion's_vertical_detachment_energy": {"eV": {"ωB97M-V": 1.19, "PBE0-D3(BJ)": 1.17, "r²SCAN-D4": 1.14, "B2GP-PLYP-D3(BJ)": 1.09}, "agreement": "They agree on its sign, and span 0.10 eV (8% of ωB97M-V's).", "of_which_eV": {"spin–orbit": 0.0}}, "the_extra_electron's_orbital_in_the_relaxed_anion_in_ωB97M-V": {"percent_on": {"Zr 4d": 53, "Zr 5s": 32, "N 2p": 7, "beyond the free atoms' filled and partly filled shells": 6}, "rms_radius_Å": 2.0, "without_that_electron_it_is_a": "singlet"}, "notes": ["At the neutral's structure, ZrF2(NMe2)2⁻ isn't bound in these calculations, so no vertical affinity is given.", "In ωB97M-V the anion lies above the neutral and a free electron, so it's at best metastable.", "With its dipole of 3.0 D in ωB97M-V, the neutral may hold an electron very weakly at its own structure, farther out than these bases reach."]}, "breaking": {"a_threshold_is": "The least energy that an electron has to bring, for two parts at rest in their lowest forms. An ion can appear later than that, since no barrier or rate of breaking is calculated, and attachment happens only at the molecule's resonances, which aren't calculated either. A negative threshold means that the step gives out energy. To break a bond into neutrals or an ion pair, an electron usually has to excite the molecule first, which can take several eV more than the energy given. Only the breaks that are listed were calculated, and another, such as one within a ligand or the loss of H2 or HX, may need less.", "breaks": [{"parts": [{"species": "ZrF(NMe2)2", "name": "bis(dimethylamido)fluorozirconium", "spins": {"ZrF(NMe2)2": "doublet", "ZrF(NMe2)2⁺": "singlet", "ZrF(NMe2)2⁻": "singlet"}, "in_ωB97M-V_eV": {"adiabatic ionisation energy": 5.83, "adiabatic electron affinity": 0.28}}, {"species": "F", "name": "fluorine atom", "spins": {"F": "doublet", "F⁺": "triplet", "F⁻": "singlet"}, "in_ωB97M-V_eV": {"adiabatic ionisation energy": 17.43, "adiabatic electron affinity": 3.34}}], "thresholds": [{"bond dissociation energy at 0 K": "ZrF2(NMe2)2 → ZrF(NMe2)2 + F", "eV": {"ωB97M-V": 6.74, "PBE0-D3(BJ)": 6.54, "r²SCAN-D4": 6.65, "B2GP-PLYP-D3(BJ)": 6.72}, "agreement": "They agree on its sign, and span 0.20 eV (3% of ωB97M-V's).", "of_which_eV": {"zero-point": -0.06, "spin–orbit": 0.0}}, {"dissociative ionisation": "e⁻ + ZrF2(NMe2)2 → ZrF(NMe2)2⁺ + F + 2 e⁻", "eV": {"ωB97M-V": 12.57, "PBE0-D3(BJ)": 12.37, "r²SCAN-D4": 12.49, "B2GP-PLYP-D3(BJ)": 12.5}, "agreement": "They agree on its sign, and span 0.20 eV (2% of ωB97M-V's).", "of_which_eV": {"zero-point": -0.02, "spin–orbit": 0.0}, "dissociation_energy_of_ZrF2(NMe2)2⁺_into_these_in_ωB97M-V_eV": 4.91}, {"dissociative ionisation": "e⁻ + ZrF2(NMe2)2 → ZrF(NMe2)2 + F⁺ + 2 e⁻", "eV": {"ωB97M-V": 24.17, "PBE0-D3(BJ)": 23.97, "r²SCAN-D4": 24.17, "B2GP-PLYP-D3(BJ)": 24.08}, "agreement": "They agree on its sign, and span 0.20 eV (1% of ωB97M-V's).", "of_which_eV": {"zero-point": -0.06, "spin–orbit": 0.0}, "dissociation_energy_of_ZrF2(NMe2)2⁺_into_these_in_ωB97M-V_eV": 16.51}, {"dissociative attachment": "e⁻ + ZrF2(NMe2)2 → ZrF(NMe2)2⁻ + F", "eV": {"ωB97M-V": 6.46, "PBE0-D3(BJ)": 6.32, "r²SCAN-D4": 6.45, "B2GP-PLYP-D3(BJ)": 6.37}, "agreement": "They agree on its sign, and span 0.14 eV (2% of ωB97M-V's).", "of_which_eV": {"zero-point": -0.12, "spin–orbit": 0.0}, "dissociation_energy_of_ZrF2(NMe2)2⁻_into_these_in_ωB97M-V_eV": 6.44}, {"dissociative attachment": "e⁻ + ZrF2(NMe2)2 → ZrF(NMe2)2 + F⁻", "eV": {"ωB97M-V": 3.4, "PBE0-D3(BJ)": 3.32, "r²SCAN-D4": 3.36, "B2GP-PLYP-D3(BJ)": 3.36}, "agreement": "They agree on its sign, and span 0.08 eV (2% of ωB97M-V's).", "of_which_eV": {"zero-point": -0.06, "spin–orbit": 0.0}, "dissociation_energy_of_ZrF2(NMe2)2⁻_into_these_in_ωB97M-V_eV": 3.38}, {"ion pair": "e⁻ + ZrF2(NMe2)2 → ZrF(NMe2)2⁺ + F⁻ + e⁻", "eV": {"ωB97M-V": 9.23, "PBE0-D3(BJ)": 9.15, "r²SCAN-D4": 9.21, "B2GP-PLYP-D3(BJ)": 9.14}, "agreement": "They agree on its sign, and span 0.09 eV (1% of ωB97M-V's).", "of_which_eV": {"zero-point": -0.02, "spin–orbit": 0.0}}]}, {"parts": [{"species": "ZrF2(NMe2)", "name": "(dimethylamido)difluorozirconium", "spins": {"ZrF2(NMe2)": "doublet", "ZrF2(NMe2)⁺": "singlet", "ZrF2(NMe2)⁻": "singlet"}, "in_ωB97M-V_eV": {"adiabatic ionisation energy": 6.66, "adiabatic electron affinity": 0.57}}, {"species": "NMe2", "name": "dimethylaminyl radical", "spins": {"NMe2": "doublet", "NMe2⁺": "singlet", "NMe2⁻": "singlet"}, "in_ωB97M-V_eV": {"adiabatic ionisation energy, to NMe2⁺ (rearranged)": 5.76, "adiabatic electron affinity": 0.47}, "notes": ["NMe2⁺ has 1 stretched or broken C–H bond (1.97 Å) and 1 new N–H contact at a bonding distance (1.02 Å).", "In the search's def2-SVP, the lowest form with the neutral's bonds is a triplet 3.2 eV higher, which may not be a minimum."]}], "thresholds": [{"bond dissociation energy at 0 K": "ZrF2(NMe2)2 → ZrF2(NMe2) + NMe2", "eV": {"ωB97M-V": 3.74, "PBE0-D3(BJ)": 3.62, "r²SCAN-D4": 3.52, "B2GP-PLYP-D3(BJ)": 3.84}, "agreement": "They agree on its sign, and span 0.32 eV (9% of ωB97M-V's).", "of_which_eV": {"zero-point": -0.12, "spin–orbit": 0.0}}, {"dissociative ionisation": "e⁻ + ZrF2(NMe2)2 → ZrF2(NMe2)⁺ + NMe2 + 2 e⁻", "eV": {"ωB97M-V": 10.4, "PBE0-D3(BJ)": 10.3, "r²SCAN-D4": 10.19, "B2GP-PLYP-D3(BJ)": 10.49}, "agreement": "They agree on its sign, and span 0.30 eV (3% of ωB97M-V's).", "of_which_eV": {"zero-point": -0.09, "spin–orbit": 0.0}, "dissociation_energy_of_ZrF2(NMe2)2⁺_into_these_in_ωB97M-V_eV": 2.75}, {"dissociative ionisation": "e⁻ + ZrF2(NMe2)2 → ZrF2(NMe2) + NMe2⁺ (rearranged) + 2 e⁻", "eV": {"ωB97M-V": 9.5, "PBE0-D3(BJ)": 9.51, "r²SCAN-D4": 9.51, "B2GP-PLYP-D3(BJ)": 9.57}, "agreement": "They agree on its sign, and span 0.07 eV (1% of ωB97M-V's).", "of_which_eV": {"zero-point": 0.03, "spin–orbit": 0.0}, "dissociation_energy_of_ZrF2(NMe2)2⁺_into_these_in_ωB97M-V_eV": 1.84}, {"dissociative attachment": "e⁻ + ZrF2(NMe2)2 → ZrF2(NMe2)⁻ + NMe2", "eV": {"ωB97M-V": 3.17, "PBE0-D3(BJ)": 3.14, "r²SCAN-D4": 3.09, "B2GP-PLYP-D3(BJ)": 3.24}, "agreement": "They agree on its sign, and span 0.15 eV (5% of ωB97M-V's).", "of_which_eV": {"zero-point": -0.16, "spin–orbit": 0.0}, "dissociation_energy_of_ZrF2(NMe2)2⁻_into_these_in_ωB97M-V_eV": 3.15}, {"dissociative attachment": "e⁻ + ZrF2(NMe2)2 → ZrF2(NMe2) + NMe2⁻", "eV": {"ωB97M-V": 3.28, "PBE0-D3(BJ)": 3.22, "r²SCAN-D4": 3.12, "B2GP-PLYP-D3(BJ)": 3.38}, "agreement": "They agree on its sign, and span 0.26 eV (8% of ωB97M-V's).", "of_which_eV": {"zero-point": -0.19, "spin–orbit": 0.0}, "dissociation_energy_of_ZrF2(NMe2)2⁻_into_these_in_ωB97M-V_eV": 3.25}, {"ion pair": "e⁻ + ZrF2(NMe2)2 → ZrF2(NMe2)⁻ + NMe2⁺ (rearranged) + e⁻", "eV": {"ωB97M-V": 8.93, "PBE0-D3(BJ)": 9.03, "r²SCAN-D4": 9.08, "B2GP-PLYP-D3(BJ)": 8.97}, "agreement": "They agree on its sign, and span 0.15 eV (2% of ωB97M-V's).", "of_which_eV": {"zero-point": -0.01, "spin–orbit": 0.0}}]}], "notes": ["In ωB97M-V the lowest dissociative ionisation here is e⁻ + ZrF2(NMe2)2 → ZrF2(NMe2) + NMe2⁺ (rearranged) + 2 e⁻, at 9.50 eV. It's the lowest in the other methods too.", "Of the thresholds given, the lowest whose ion keeps its own bonds is e⁻ + ZrF2(NMe2)2 → ZrF2(NMe2)⁺ + NMe2 + 2 e⁻, at 10.40 eV.", "In ωB97M-V the lowest dissociative attachment here is e⁻ + ZrF2(NMe2)2 → ZrF2(NMe2)⁻ + NMe2, at 3.17 eV. It's the lowest in the other methods too."]}, "structures": [{"species": "ZrF2(NMe2)2", "spin": "singlet", "starts_relaxed": {"by the learned potential": 32, "by DFT": 3}, "in_ωB97X-D3(BJ)": {"parts": [{"part": "Zr", "count": 1, "Hirshfeld_charge_e": 0.8}, {"part": "F", "count": 2, "distances_Å": {"Zr–F": 1.933}, "Hirshfeld_charge_e": -0.3}, {"part": "NMe2", "count": 1, "distances_Å": {"Zr–N": 2.017}, "Hirshfeld_charge_e": -0.11}, {"part": "NMe2", "count": 1, "distances_Å": {"Zr–N": 2.01}, "Hirshfeld_charge_e": -0.08}], "angles_degrees": {"F–Zr–F": [112], "F–Zr–N": [107, 109, 111], "N–Zr–N": [106]}, "zero_point_energy_eV": 4.568, "atoms_Å": "Zr 0.000 0.000 0.000; F -0.591 1.453 -1.130; F 0.636 0.638 1.719; C 1.770 -2.332 -1.281; N 1.534 -0.959 -0.892; C 2.645 -0.067 -1.176; H 2.651 -2.757 -0.761; H 0.895 -2.952 -1.032; H 1.951 -2.423 -2.370; H 3.565 -0.364 -0.637; H 2.408 0.967 -0.858; H 2.875 -0.022 -2.258; C -1.164 -2.333 1.304; N -1.446 -1.374 0.249; C -2.717 -1.576 -0.414; H -0.185 -2.117 1.774; H -1.118 -3.369 0.917; H -1.922 -2.299 2.109; H -2.867 -0.812 -1.193; H -3.563 -1.506 0.296; H -2.768 -2.570 -0.899"}}, {"species": "ZrF2(NMe2)2⁺", "spin": "doublet", "⟨S²⟩_in_ωB97M-V": 0.76, "starts_relaxed": {"by the learned potential": 28, "by DFT": 2}, "in_ωB97X-D3(BJ)": {"parts": [{"part": "Zr", "count": 1, "Hirshfeld_charge_e": 0.95, "Hirshfeld_spin": -0.04}, {"part": "F", "count": 2, "distances_Å": {"Zr–F": 1.898}, "Hirshfeld_charge_e": -0.25, "Hirshfeld_spin": 0.0}, {"part": "NMe2", "count": 1, "distances_Å": {"Zr–N": 2.2}, "Hirshfeld_charge_e": 0.45, "Hirshfeld_spin": 0.89}, {"part": "NMe2", "count": 1, "distances_Å": {"Zr–N": 1.974}, "Hirshfeld_charge_e": 0.11, "Hirshfeld_spin": 0.15}], "angles_degrees": {"F–Zr–F": [124], "F–Zr–N": [103, 104, 112], "N–Zr–N": [96]}, "zero_point_energy_eV": 4.541, "atoms_Å": "Zr 0.000 0.000 0.000; F -0.296 1.775 -0.602; F 0.775 -0.441 1.676; C 2.298 -1.923 -1.132; N 1.446 -0.803 -1.451; C 1.568 -0.271 -2.787; H 3.354 -1.658 -1.323; H 2.181 -2.224 -0.082; H 2.050 -2.774 -1.793; H 2.595 0.109 -2.937; H 0.855 0.548 -2.954; H 1.403 -1.073 -3.528; C -1.692 -2.500 0.174; N -1.476 -1.215 -0.489; C -2.485 -0.875 -1.490; H -0.916 -2.681 0.935; H -1.661 -3.323 -0.560; H -2.674 -2.519 0.676; H -2.277 0.114 -1.930; H -3.489 -0.843 -1.036; H -2.493 -1.624 -2.300"}}, {"species": "ZrF2(NMe2)2⁻", "spin": "doublet", "⟨S²⟩_in_ωB97M-V": 0.75, "starts_relaxed": {"by the learned potential": 28, "by DFT": 3}, "in_ωB97X-D3(BJ)": {"parts": [{"part": "Zr", "count": 1, "Hirshfeld_charge_e": 0.44, "Hirshfeld_spin": 0.9}, {"part": "F", "count": 2, "distances_Å": {"Zr–F": 1.999}, "Hirshfeld_charge_e": -0.33, "Hirshfeld_spin": 0.01}, {"part": "NMe2", "count": 2, "distances_Å": {"Zr–N": 2.124}, "Hirshfeld_charge_e": -0.39, "Hirshfeld_spin": 0.04}], "angles_degrees": {"F–Zr–F": [170], "F–Zr–N": [92], "N–Zr–N": [138]}, "zero_point_energy_eV": 4.51, "atoms_Å": "Zr 0.000 0.000 0.000; F -1.812 -0.560 0.630; F 1.743 0.374 -0.904; C -1.903 2.526 0.201; N -0.644 2.005 -0.279; C 0.214 3.076 -0.728; H -2.554 1.708 0.545; H -1.772 3.238 1.049; H -2.449 3.085 -0.593; H 1.177 2.678 -1.083; H -0.245 3.651 -1.564; H 0.428 3.817 0.079; C 0.265 -1.760 2.621; N 0.955 -1.157 1.504; C 2.386 -1.223 1.691; H 0.540 -2.833 2.747; H 0.508 -1.262 3.589; H -0.824 -1.707 2.478; H 2.908 -0.756 0.843; H 2.743 -2.275 1.774; H 2.717 -0.708 2.623"}}], "run_times": ["search over shapes, conformers and spins, with the learned potential OrbMol-v2, 2 runs (12 to 21 atoms): 26 to 44 s each on 4 vCPUs (AMD EPYC).", "ωB97X-D3(BJ) relaxations of a neutral species, with its vibrations, and its single points in four functionals and with spin–orbit coupling, and its ions at that structure, its Hartree–Fock orbitals and its dipole in small fields, in PySCF, 3 runs (12 to 21 atoms): 1,010 to 2,059 s each on 8 vCPUs (AMD EPYC).", "search over the ions' shapes, conformers and spins, with the learned potential OrbMol-v2, 4 runs (9 to 21 atoms): 65 to 95 s each on 4 vCPUs (AMD EPYC, Intel Xeon).", "ωB97X-D3(BJ) relaxations of a cation, with its vibrations, and its single points in four functionals and with spin–orbit coupling, in PySCF, 3 runs (12 to 21 atoms): 758 to 1,984 s each on 8 vCPUs (AMD EPYC).", "ωB97X-D3(BJ) relaxations of an anion, with its vibrations, and its single points in four functionals and with spin–orbit coupling, in PySCF, 3 runs (12 to 21 atoms): 711 to 3,125 s each on 8 vCPUs (AMD EPYC, Intel Xeon).", "ωB97X-D3(BJ) relaxations of a neutral species, with its vibrations, and its single points in four functionals and with spin–orbit coupling, and its ions at that structure, its Hartree–Fock orbitals and its dipole in small fields, in PySCF, 2 runs (1 to 9 atoms): 14 to 333 s each on 4 vCPUs (AMD EPYC).", "ωB97X-D3(BJ) relaxations of a cation, with its vibrations, and its single points in four functionals and with spin–orbit coupling, in PySCF, 2 runs (1 to 9 atoms): 10 to 185 s each on 4 vCPUs (AMD EPYC, Intel Xeon).", "ωB97X-D3(BJ) relaxations of an anion, with its vibrations, and its single points in four functionals and with spin–orbit coupling, in PySCF, 2 runs (1 to 9 atoms): 13 to 236 s each on 4 vCPUs (AMD EPYC)."]}